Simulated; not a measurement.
{"formula": "Ba6GeO2", "space_group": "C2/m", "property": "magnetic ground state among collinear orders", "method": {"name": "r²SCAN+rVV10", "program": "dft", "known_error": "On metals with no moment on V to Ni or in an f shell in our tests, it told rightly whether a magnet has a net moment or is an antiferromagnet in 4 of 7, gave moments to 7 of 18 that have no magnetic order, and made weak magnets' moments several times too large. Its competing phases and elements may have used any of our builds. Put on one zero, their energies agreed within 0.13 meV per atom in nine of ten, but about one magnetic run in fifty ended in another state."}, "notes": ["The moments are spins alone, and a site's is that within a sphere whose radius is about 0.4 of its atom's shortest bond.", "The polarisation is averaged over about 0.1 eV.", "r²SCAN+rVV10 can give a metal moments that are too large, or that the real one lacks, and can choose the wrong order."], "caution": "Some of these results are doubtful; see the notes after them.", "values": {"magnetic_order": "ferromagnetic", "kind_of_order_is_decided_in_this_method": false, "net_moment_μB_per_formula_unit": 0.03, "magnetisation_T": 0.001, "site_moments_μB": {"Ge": -0.05}, "spin_polarisation_at_fermi_level_percent": 69, "list_of_orders": [{"order": "parallel spins", "energy_meV_per_magnetic_atom": 0}, {"order": "no moments", "energy_meV_per_magnetic_atom": 77}]}, "structure": {"cell": {"a": 15.011, "b": 5.561, "c": 10.527, "beta": 129.14}, "sites": [["Ba", "4i", 0.0174, 0, 0.3265], ["Ba", "4i", 0.2848, 0, 0.1442], ["Ba", "4i", 0.3438, 0, 0.7871], ["Ge", "2a", 0, 0, 0], ["O", "4i", 0.1955, 0, 0.8365]], "relaxed_in": "r²SCAN+rVV10", "starting_structure": "a calculated one from the Alexandria database"}, "ground_state": {"method": "r²SCAN+rVV10", "program": "dft", "energy_above_hull_meV_per_atom": 73}, "notes_on_the_results": {"notes": ["By their coarse meshes of k-points, the list's energies can be several meV off.", "In a separate calculation of its elastic constants at 0 K, a strain lowered the structure's energy, so it came out mechanically unstable. These values are for it undistorted.", "The magnetic order is undecided, since no order with opposed spins was tried. The values are for parallel spins.", "This is the lowest state found from two collinear starts. The list's distances and energies, per Ge, are from rougher runs with fewer k-points, on the structure relaxed from parallel spins. With the two compared states relaxed and with the full k-points, the best other state lies 64 meV per Ge higher.", "It isn't a half-metal: the spin of the negative moments has a gap of 0.11 eV, but the Fermi level lies 0.06 eV below it."]}}